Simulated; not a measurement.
{"formula": "Cu3RuCl2F6", "space_group": "C2/m", "property": "band gap", "method": {"name": "HSE06, without phonons or spin–orbit coupling", "program": "The DFT code, with its own PAW data", "known_error": "In our tests on 44 magnetic insulators of 3d metals, HSE06 missed the measured gap, mostly an edge of absorption, by 0.7 eV on average, and was usually too wide."}, "notes": ["The remaining notes are on the crystal's structure and ground state.", "r²SCAN binds monovalent Cu in halides too weakly against divalent Cu and the metal, by 0.3 to 0.5 eV for each Cu atom in our tests against measurement. So it makes the real CuCl, CuBr and CuI unstable, and halides with less Cu too stable.", "Without a U, r²SCAN can turn an insulating oxide or halide with moments into a metal.", "r²SCAN can give a metal moments that are too large, or that the real one lacks, and can choose the wrong order."], "caution": "The crystal's structure or ground state is in some doubt; see the notes after the results.", "values": {"band_gap_eV": 0.23, "gap_type": null, "least_direct_gap_eV": null}, "structure": {"cell": {"a": 12.604, "b": 5.859, "c": 4.713, "beta": 89.93}, "sites": [["Cu", "2a", 0, 0, 0], ["Cu", "4f", 0.25, 0.25, 0.5], ["Ru", "2d", 0, 0.5, 0.5], ["Cl", "4i", 0.1904, 0, 0.1869], ["F", "4i", 0.3542, 0, 0.6617], ["F", "8j", 0.0545, 0.2564, 0.7438]], "relaxed_in": "r²SCAN", "starting_structure": "a calculated one from the Alexandria database"}, "ground_state": {"method": "r²SCAN", "program": "dft", "energy_above_hull_meV_per_atom": 77, "band_gap_eV": 0.0, "magnetic_order": "ferromagnetic"}, "notes_on_the_results": {"notes": ["By itself the majority spin has a gap of 3.23 eV, and the minority spin one of 0.23.", "The band edges were sought over the whole zone, but the least direct gap wasn't.", "HSE06's state is the lowest that the DFT code found in a search among other orbitals, spin states and valences, in the ground state's cell and magnetic order.", "It lies 1.2 meV per atom below the state that HSE06 reaches without a search, which over the whole zone has no gap, or one under 0.05 eV.", "So the result hangs on a very small difference in energy.", "Atoms of Cu whose moments are alike in size in r²SCAN, at about 0.36 μB, have from 0.06 to 0.68 μB in it.", "Its electrons have less symmetry than the structure, which wasn't relaxed in that state.", "A distortion would probably widen the gap.", "The search can miss a lower state, and doesn't try orders of the charges or orbitals that need a larger cell.", "The gap is from a k-mesh of 90 points, and changes by under 1% on one of 224.", "The remaining notes are on the crystal's structure and ground state.", "The ground state leaves out spin–orbit coupling, which is strong on Ru, and can change or remove the moments, and with them the order and any gap."]}, "run_times": {"this_property": ["HSE06 single point (12 atoms, 90 k-points, spin-polarised): 72 s on 16 vCPUs (Intel Xeon).", "HSE06 search for a lower state of the electrons (12 atoms, 90 k-points, spin-polarised): 15 min on 16 vCPUs (Intel Xeon).", "HSE06 single point with a search for the band edges (12 atoms, 90 k-points, spin-polarised): 48 s on 16 vCPUs (Intel Xeon).", "HSE06 single point with a search for the band edges, on a denser k-mesh (12 atoms, 224 k-points, spin-polarised): 2.0 min on 16 vCPUs (Intel Xeon).", "HSE06 single point, repeated for the band edges of the state without a search (12 atoms, 90 k-points, spin-polarised): 1.9 min on 16 vCPUs (Intel Xeon).", "HSE06 single point for the band edges of the state without a search (12 atoms, 90 k-points, spin-polarised): 61 s on 16 vCPUs (Intel Xeon).", "Together these used 5.7 vCPU-hours."]}}